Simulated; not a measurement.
{"formula": "Ba3In4Sn4", "space_group": "Immm", "property": "optical response and colour of a metal", "method": {"name": "r²SCAN", "program": "dft", "known_error": "In our tests on 21 metals, its reflectance near 633 nm missed the measured one by 4 percentage points in the median, but by 19 to 28 in copper, TiN and AuAl₂, and in an earlier test by 38 in VN."}, "notes": ["The spectrum is that of independent particles, without local fields or spin–orbit coupling. The free electrons' damping isn't calculated, but taken as 0.1 eV. The transitions between bands are smeared by 0.1 eV, and their lifetimes, which would smooth peaks and dips, are left out.", "A reflectance is a flat surface's at normal incidence, and the colour is that of its mirror reflection in daylight. They and ε are means over polarisations. The film is free-standing and has that mean ε, and the sunlight is AM1.5G. The sphere is far smaller than the wavelength, and a value for a range is a mean over photon energy. The dip is the lowest clear local minimum from 390 to 750 nm, and its place is only rough.", "The lowest plasmon is taken as the first energy at which ε₁ rises through zero with an ε₂ under 2, or under 5 if that zero is sharp. The strongest peak of energy loss can lie far higher. Over 8 eV ε₁ often grazes zero, so the plasmon can be many eV wide, and another zero could have counted. Its energy hasn't been tested against measurement."], "structure": {"cell": {"a": 5.396, "b": 7.96, "c": 16.853}, "sites": [["Ba", "2a", 0, 0, 0], ["Ba", "4j", 0.5, 0, 0.3742], ["In", "8l", 0, 0.3039, 0.3299], ["Sn", "4h", 0, 0.184, 0.5], ["Sn", "4i", 0, 0, 0.213]], "relaxed_in": "r²SCAN", "starting_structure": "a calculated one from the Alexandria database"}, "values": {"unscreened_plasma_energy_of_free_electrons_eV": 3.53, "least_unscreened_plasma_energy_over_polarisations_eV": 3.0, "polarisation_of_plasmon_and_onset": "along b", "lowest_plasmon_eV": 10.5, "interband_onset_eV": null, "reflectance_percent": {"450 nm": 60, "550 nm": 54, "633 nm": 57, "650 nm": 57}, "permittivity_at_633_nm": {"ε1": -2.2, "ε2": 22}, "dip_in_reflectance": {"wavelength_nm": 540, "reflectance_percent": 54}, "interband_ε2": {"0.5 eV": 50, "0.75 eV": 36, "1 eV": 32, "1.25 eV": 32, "1.5 eV": 27, "2 eV": 21, "3 eV": 15, "5 eV": 4.3}, "plasmonic_quality_−ε1/ε2_at_633_nm": 0.1, "colour_CIELAB": {"L*": 79, "a*": 3, "b*": -4, "C*": 5}, "sunlight_absorbed_by_an_opaque_piece_percent": 40, "daylight_through_a_10_nm_film_percent": 22, "width_of_hyperbolic_range_eV": 0.0, "absorption_of_a_small_sphere_in_water_um2_per_um3": {"400 to 700 nm": 14, "700 to 1350 nm": 4.9}, "mean_interband_ε2_from_800_to_2500_nm": 34}, "ground_state": {"method": "r²SCAN", "program": "dft", "energy_above_hull_meV_per_atom": 70, "magnetic_order": "none"}, "notes_on_the_results": {"notes": ["The free electrons' plasma energy is 3.53 eV (3.7 along a, 3.8 along b and 3.0 along c). The plasmon is given for light polarised along b, where the crystal conducts best. That polarisation's ε₁ first rises through zero at 0.88 eV, but with an ε₂ of 34 that is too damped to count as a plasmon. The lowest zero that is sharp, or has little loss, is the plasmon at 10.50 eV.", "For light polarised along b, the ε₂ of the transitions between bands is already over 1 at 0.3 eV, the lowest energy that is looked at, so no onset is given. A clear window, in which it stays under 1 just above the plasmon, is looked for only where the plasmon lies under 5 eV.", "The absorption of a small sphere of it in water has no strong, clear peak between 0.5 and 5 eV, but rises to 123 μm² per μm³ by 5 eV. The sphere's plasmon needs ε₁ near −3.5 and a small ε₂.", "From 1.21 eV to 1.89 eV, ε₁ is negative for one polarisation and positive for another. But to count as hyperbolic it has to be larger in size than ε₂ in both, and no such range is 0.05 eV wide. Within that stretch it comes nearest at 1.37 eV, where ε is −8.2 + 34i along a, 0.04 + 29i along b and 6.2 + 27i along c."]}, "run_times": {"this_property": ["r²SCAN single point with independent-particle optics (11 atoms, 200 k-points, 100-point k-mesh for the optics, 183 bands, k·p interpolation between the k-points): 2.6 min on 4 vCPUs (AMD EPYC)."]}}